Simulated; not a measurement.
{"formula": "Rb3Cu8Se6", "space_group": "C2/m", "property": "optical response and colour of a metal", "method": {"name": "r²SCAN", "program": "dft", "known_error": "In our tests on 21 metals, its reflectance near 633 nm missed the measured one by 4 percentage points in the median, but by 19 to 28 in copper, TiN and AuAl₂, and in an earlier test by 38 in VN."}, "notes": ["The spectrum is that of independent particles, without local fields or spin–orbit coupling. The free electrons' damping isn't calculated, but taken as 0.1 eV. The transitions between bands are smeared by 0.1 eV, and their lifetimes, which would smooth peaks and dips, are left out.", "A reflectance is a flat surface's at normal incidence, and the colour is that of its mirror reflection in daylight. They and ε are means over polarisations. The film is free-standing and has that mean ε, and the sunlight is AM1.5G. The sphere is far smaller than the wavelength, and a value for a range is a mean over photon energy.", "r²SCAN puts the filled d bands of Cu too high, so any transitions from them begin too low, in a true metal by some tenths of an eV.", "The lowest plasmon is taken as the first energy at which ε₁ rises through zero with an ε₂ under 2, or under 5 if that zero is sharp. The strongest peak of energy loss can lie far higher. Over 8 eV ε₁ often grazes zero, so the plasmon can be many eV wide, and another zero could have counted. Its energy hasn't been tested against measurement."], "structure": {"cell": {"a": 18.469, "b": 3.989, "c": 10.248, "beta": 106.89}, "sites": [["Rb", "2a", 0, 0, 0], ["Rb", "4i", 0.1903, 0, 0.303], ["Cu", "4i", 0.0181, 0, 0.6357], ["Cu", "4i", 0.1975, 0, 0.9109], ["Cu", "4i", 0.3954, 0, 0.2177], ["Cu", "4i", 0.4232, 0, 0.4677], ["Se", "4i", 0.1531, 0, 0.6501], ["Se", "4i", 0.3383, 0, 0.9795], ["Se", "4i", 0.4642, 0, 0.7082]], "relaxed_in": "r²SCAN", "starting_structure": "a measured one from the Crystallography Open Database"}, "values": {"unscreened_plasma_energy_of_free_electrons_eV": 1.52, "least_unscreened_plasma_energy_over_polarisations_eV": 0.43, "polarisation_of_plasmon_and_onset": "in the direction in which the crystal conducts best", "lowest_plasmon_eV": 12.73, "interband_onset_eV": null, "reflectance_percent": {"450 nm": 23, "550 nm": 25, "633 nm": 24, "650 nm": 24}, "permittivity_at_633_nm": {"ε1": 7.6, "ε2": 2.8}, "interband_ε2": {"0.5 eV": 3.3, "0.75 eV": 1.3, "1 eV": 1.5, "1.25 eV": 1.1, "1.5 eV": 1.7, "2 eV": 2.9, "3 eV": 3.6, "5 eV": 5.7}, "colour_CIELAB": {"L*": 57, "a*": -4, "b*": 3, "C*": 5}, "sunlight_absorbed_by_an_opaque_piece_percent": 76, "daylight_through_a_10_nm_film_percent": 63, "width_of_hyperbolic_range_eV": 0.39, "absorption_of_a_small_sphere_in_water_um2_per_um3": {"400 to 700 nm": 7.5, "700 to 1350 nm": 2.9}, "mean_interband_ε2_from_800_to_2500_nm": 1.5}, "ground_state": {"method": "r²SCAN", "program": "dft", "energy_above_hull_meV_per_atom": 17, "magnetic_order": "none"}, "notes_on_the_results": {"notes": ["The free electrons' plasma energy is 1.52 eV (2.2 along b, 1.4 at 50° from c and 0.4 at 33° from a). The plasmon is given for light polarised in the direction in which the crystal conducts best. That polarisation's ε₁ first rises through zero at 0.94 eV, but with an ε₂ of 3.0 that is too damped to count as a plasmon. With such a loss a zero counts only if its width is under a fifth of its energy, and this one's width is 0.89 eV. The lowest zero that is sharp, or has little loss, is the plasmon at 12.73 eV.", "Up to 8 eV, the mean ε₂ of the transitions between bands has local peaks of 4.6 at 2.4 eV and 7.6 at 7.2 eV. For light polarised in the direction in which the crystal conducts best, the ε₂ of the transitions between bands is already over 1 at 0.3 eV, the lowest energy that is looked at, so no onset is given. But it falls under 1 higher up. Counting only energies below 5 eV, it stays there longest from 1.10 eV, and that stretch ends at 1.68 eV. A clear window, in which it stays under 1 just above the plasmon, is looked for only where the plasmon lies under 5 eV.", "At 633 nm, depending on the polarisation, the reflectance runs from 22 to 26%, a contrast of 4 points.", "Between 0.5 and 5 eV, a small sphere of it in water absorbs with its most prominent peak at 0.65 eV, where its cross-section for each volume is 12 μm² per μm³ and ε is −1.8 + 2.4i for the polarisation that absorbs most. By 5 eV that cross-section has risen further, to 32. The sphere's plasmon needs ε₁ near −3.5 and a small ε₂.", "From 0.3 eV, the lowest energy that is looked at, to 0.69 eV the crystal is hyperbolic: ε₁ is negative for one polarisation and positive for another, and in both larger in size than ε₂. The loss matters least at 0.48 eV, where ε is −18 + 6.8i along b and 6.1 + 1.6i at 35° from a. Its upper end is set by the negative ε₁, and just beyond it ε is −3.4 + 3.4i along b."]}, "run_times": {"this_property": ["r²SCAN single point with independent-particle optics (17 atoms, 192 k-points, 96-point k-mesh for the optics, 241 bands, k·p interpolation between the k-points): 76 s on 16 vCPUs (AMD EPYC)."]}}